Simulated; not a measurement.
{"material": "amorphous Sn₅₆Ga₂₂Zn₁₃In₉ oxide", "family": "amorphous oxide semiconductors", "design": {"base": "Sn", "second": "Zn", "second_percent": 13, "third": "In", "third_percent": 9, "fourth": "Ga", "fourth_percent": 22}, "nominal_atomic_percent": {"Ga": 8.1, "In": 3.31, "O": 63.17, "Sn": 20.63, "Zn": 4.79}, "method": "One cell of this glass, which learned potentials quenched from the melt and DFT then relaxed. One cell's values scatter about the glass's. Springs kept the hot anions from pairing. So fast a quench leaves more disorder than a real glass has, and the composition may really crystallise or unmix. VASP then calculated the cells in r²SCAN+rVV10 at one k-point, without spin. A cell counts as relaxed if no force is over 0.15 eV/Å. A learned potential proposes how the ions follow a strain or a field, and directions in which it slides are pinned. That can leave one cell's modulus a fifth too high. The moduli are Voigt's averages, an upper bound. Neighbours are counted within 1.32 times the cation's usual distance to its three nearest anions, and their means are over the cations. The mean bond length averages each kind of bond's median. The formation energy is from the elements' crystals and molecules, whose runs had their own cutoff and k-meshes, with no correction. The electrons' responses are plain r²SCAN's. ε∞ is from our DFT code, by perturbation theory on a 3×3×3 mesh, with the cells as VASP had relaxed them. The ions' part of κ is VASP's, with Born charges from a finite field at one k-point. The spectrum is VASP's, of independent electrons on a 3×3×3 mesh, with the empty bands raised by HSE06's shift. Tauc's line is fitted where α is 30,000 to 200,000 per cm, and no gap is given where it ends well below the cells' lowest transitions. The index is at 633 nm, from our DFT code's ε∞, with that spectrum's dispersion.", "check_against_measurements": {"summary": "Against measurements on dense films and bulk glasses of oxides and oxynitrides, this method's mean error, and its root-mean-square error in a change, were: density 1% low and 5% (45 cases); Young's modulus 18% low and 21% (29 cases); index 1% high and 3% (34 cases); dielectric constant κ 3% low and 37% (76 cases); Tauc gap 13% low and 23% (31 cases, and 1 with no value). Over amorphous materials of all sorts, they were 1% high and 2% for 50 bond lengths, and 1% high and 13% for 53 coordination numbers. No formation energy or thermal conductivity was compared. Those cases had ε∞ from VASP's finite field at one k-point, so the index and κ with our DFT code's ε∞ haven't been compared with measurements.", "properties": {"density": {"bar": "met", "least_change_taken_as_resolved": "12%"}, "Young's modulus": {"bar": "missed, with an error in a change of 21% (23% among films), against a bar of 11% and 64% for predicting no change", "least_change_taken_as_resolved": "26%"}, "refractive index": {"bar": "missed, with an error in a change of 4.1% among films, against a bar of 3.5% and 19% for predicting no change", "least_change_taken_as_resolved": "7%"}, "dielectric constant κ": {"bar": "missed, with an error in a change of 37% (45% among films), against a bar of 15% and 90% for predicting no change", "least_change_taken_as_resolved": "57%"}, "mean bond length": {"bar": "missed, with an error in a change of 2.7% among films, against a bar of 2% and 22% for predicting no change", "least_change_taken_as_resolved": "4%"}, "mean coordination number": {"bar": "missed, with an error in a change of 13% (15% among films), against a bar of 10% and 69% for predicting no change", "least_change_taken_as_resolved": "17%"}}}, "atoms_in_the_cell": {"Ga": 8, "In": 4, "O": 65, "Sn": 21, "Zn": 5}, "density_g_per_cm3": 6.343, "youngs_modulus_gpa": 124.411, "mean_coordination": 5.342, "mean_bond_length_angstrom": 2.041, "formation_energy_ev_per_atom": -1.785, "static_dielectric_constant": 14.319, "refractive_index": 2.112, "bulk_modulus_gpa": 114.774, "shear_modulus_gpa": 47.149, "electronic_dielectric_constant": 4.243, "hse06_gap_between_levels_at_gamma_ev": 2.348, "failures": [], "structure_from_the_learned_potential": {"cubic_cell_side_angstrom": 10.884, "positions_angstrom": {"Ga": [[8.34, 4.01, 3.66], [2.842, 1.521, 4.691], [8.903, 8.744, 9.005], [2.233, 3.638, 9.08], [10.142, 3.223, 8.475], [3.004, 6.078, 0.442], [3.279, 4.656, 6.107], [7.409, 4.697, 6.707]], "In": [[4.043, 10.65, 0.653], [5.632, 7.473, 6.296], [6.052, 7.671, 10.83], [10.755, 3.997, 1.034]], "O": [[2.98, 5.04, 4.162], [1.515, 2.57, 1.346], [10.652, 1.579, 9.146], [5.17, 2.64, 8.604], [3.417, 4.649, 8.04], [6.603, 3.065, 5.8], [2.858, 10.519, 4.784], [7.125, 9.123, 5.492], [2.515, 10.796, 2.074], [3.21, 4.116, 10.632], [9.418, 3.441, 10.402], [2.514, 7.924, 4.777], [3.925, 2.253, 3.392], [9.885, 7.778, 1.442], [1.285, 8.293, 2.546], [7.139, 8.679, 9.411], [4.779, 8.24, 7.972], [6.838, 5.539, 3.164], [7.064, 2.971, 2.714], [2.43, 1.865, 8.878], [7.463, 0.958, 0.744], [9.892, 1.732, 1.491], [3.451, 2.472, 6.158], [10.73, 8.563, 5.09], [9.176, 4.801, 2.173], [2.964, 10.348, 7.684], [10.125, 6.436, 6.931], [4.639, 4.593, 2.028], [6.411, 3.697, 10.552], [10.301, 7.508, 9.556], [9.626, 10.034, 10.116], [0.0, 3.072, 6.61], [6.803, 8.049, 1.873], [10.749, 10.868, 3.903], [8.362, 10.104, 2.875], [5.144, 7.861, 4.236], [7.713, 1.243, 9.038], [8.761, 4.637, 5.286], [4.173, 8.754, 10.733], [4.935, 0.166, 9.556], [4.69, 6.153, 10.502], [3.516, 7.02, 2.262], [1.6, 5.435, 6.559], [2.095, 6.999, 9.885], [8.988, 0.878, 6.528], [1.651, 9.811, 10.0], [10.813, 10.199, 1.484], [1.503, 5.419, 1.455], [8.746, 7.667, 3.8], [7.52, 6.05, 0.274], [9.203, 2.288, 4.029], [7.46, 6.573, 6.28], [5.633, 0.267, 6.971], [8.687, 4.176, 7.988], [0.778, 0.218, 6.584], [4.936, 5.499, 5.669], [6.443, 5.358, 8.236], [4.918, 9.91, 2.538], [1.181, 2.084, 4.116], [0.619, 4.535, 9.069], [9.212, 9.137, 7.328], [0.09, 5.584, 3.956], [6.649, 0.723, 4.158], [1.665, 8.144, 7.578], [4.643, 1.758, 0.735]], "Sn": [[6.603, 9.253, 3.536], [5.004, 4.582, 9.272], [9.181, 1.136, 10.426], [10.699, 4.896, 5.758], [1.717, 6.419, 3.312], [7.165, 1.139, 6.108], [3.193, 9.117, 3.244], [3.435, 3.088, 1.596], [10.521, 1.414, 5.41], [8.146, 1.199, 2.659], [1.552, 9.361, 5.961], [0.178, 8.811, 0.086], [0.748, 6.488, 8.299], [3.086, 8.695, 8.986], [10.207, 9.039, 3.122], [3.994, 1.228, 7.777], [8.295, 6.665, 2.058], [4.823, 5.92, 3.608], [8.899, 7.895, 5.876], [0.766, 0.942, 2.345], [6.152, 1.718, 10.171]], "Zn": [[5.668, 2.548, 4.081], [6.518, 4.43, 1.42], [6.005, 9.815, 8.383], [8.0, 4.782, 9.712], [1.124, 0.351, 8.548]]}}, "structure_relaxed_by_dft": {"cubic_cell_side_angstrom": 10.849, "positions_angstrom": {"Ga": [[8.314, 3.966, 3.614], [2.811, 1.537, 4.645], [8.878, 8.69, 8.984], [2.202, 3.617, 9.048], [10.056, 3.195, 8.43], [3.035, 6.072, 0.471], [3.235, 4.528, 6.055], [7.361, 4.566, 6.636]], "In": [[4.099, 10.652, 0.69], [5.542, 7.051, 6.551], [6.026, 7.688, 10.809], [10.751, 4.032, 0.997]], "O": [[2.961, 5.043, 4.134], [1.5, 2.582, 1.32], [10.606, 1.564, 9.125], [5.138, 2.642, 8.552], [3.37, 4.651, 8.002], [6.64, 2.879, 5.794], [2.851, 10.515, 4.761], [7.375, 9.47, 5.473], [2.521, 10.825, 2.062], [3.202, 4.111, 10.588], [9.393, 3.433, 10.383], [2.558, 7.923, 4.763], [3.925, 2.3, 3.385], [9.868, 7.73, 1.481], [1.29, 8.284, 2.521], [7.094, 8.598, 9.303], [4.707, 8.176, 7.997], [6.836, 5.499, 3.134], [7.01, 2.963, 2.664], [2.417, 1.843, 8.844], [7.383, 0.917, 0.708], [9.827, 1.706, 1.463], [3.392, 2.484, 6.134], [10.735, 8.521, 5.059], [9.169, 4.788, 2.148], [2.95, 10.286, 7.65], [10.079, 6.425, 6.935], [4.595, 4.66, 1.976], [6.408, 3.731, 10.457], [10.255, 7.441, 9.562], [9.551, 9.955, 10.15], [10.834, 3.095, 6.599], [6.753, 8.003, 1.893], [10.736, 10.84, 3.904], [8.341, 10.067, 2.792], [5.333, 7.768, 4.443], [7.702, 1.231, 8.99], [8.712, 4.598, 5.255], [4.138, 8.749, 10.746], [4.923, 0.163, 9.52], [4.689, 6.165, 10.43], [3.557, 7.063, 2.301], [1.591, 5.414, 6.513], [2.071, 6.986, 9.897], [8.976, 1.019, 6.58], [1.603, 9.785, 9.961], [10.803, 10.172, 1.477], [1.528, 5.424, 1.476], [8.64, 7.707, 3.816], [7.513, 6.077, 0.256], [9.157, 2.243, 3.98], [7.486, 6.608, 6.239], [5.561, 0.223, 6.91], [8.581, 4.194, 8.01], [0.797, 0.248, 6.552], [4.964, 5.247, 5.574], [6.223, 5.401, 7.984], [4.905, 9.827, 2.572], [1.15, 2.139, 4.087], [0.588, 4.521, 9.065], [9.341, 9.151, 7.349], [0.051, 5.634, 3.941], [6.56, 0.694, 4.022], [1.664, 8.095, 7.56], [4.644, 1.804, 0.717]], "Sn": [[6.618, 9.194, 3.581], [4.965, 4.573, 9.224], [9.141, 1.087, 10.39], [10.64, 4.915, 5.733], [1.717, 6.427, 3.331], [7.186, 0.823, 5.966], [3.135, 9.139, 3.209], [3.421, 3.11, 1.597], [10.479, 1.431, 5.393], [8.071, 1.189, 2.598], [1.579, 9.344, 5.968], [0.183, 8.751, 0.112], [0.746, 6.453, 8.283], [3.046, 8.673, 9.003], [10.157, 9.037, 3.119], [3.976, 1.214, 7.735], [8.269, 6.641, 2.078], [4.843, 5.94, 3.606], [8.896, 7.949, 5.89], [0.74, 0.968, 2.326], [6.14, 1.731, 10.095]], "Zn": [[5.659, 2.563, 4.134], [6.472, 4.418, 1.389], [5.941, 9.75, 8.31], [8.059, 4.8, 9.762], [1.102, 0.34, 8.522]]}}, "run_times": ["r²SCAN response to a field in our DFT code, 4 runs (98 to 103 atoms): 29 to 35 s each on one H100."]}